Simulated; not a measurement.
{"formula": "EuIrGe3", "space_group": "I4mm", "property": "the elastic constants, and the bulk, shear and Young's moduli", "method": {"name": "small strains, starting from the crystal as relaxed in PBE", "program": "our DFT code", "run_in": "PBE", "as_run": ["Our DFT code strained the relaxed crystal, in PBE."], "in_general": "The cell is strained slightly along each independent direction, its atoms are relaxed, and the elastic constants are read from the stresses, in the ground state's own method and magnetic order. The moduli are Hill's means for a dense polycrystal at 0 K. They say how a perfect crystal gives at first, and nothing of when it yields or breaks. Our DFT code, VASP or ABINIT gives the forces and stresses, and our own scripts fit the constants to them. Outside our DFT code they also relax the atoms, and they correct VASP's stress for its cutoff."}, "notes": ["Our DFT code strained the relaxed crystal, in PBE."], "structure": {"cell": {"a": 4.456, "c": 10.139}, "sites": [["Eu", "2a", 0, 0, 0], ["Ir", "2a", 0, 0, 0.3465], ["Ge", "2a", 0, 0, 0.5833], ["Ge", "4b", 0, 0.5, 0.2415]], "relaxed_in": "PBE", "starting_structure": "a calculated one from the Materials Project"}, "values": {"bulk_modulus_in_GPa": 93, "shear_modulus_in_GPa": 42, "Young's_modulus_in_GPa": 110}, "notes_on_the_results": {"notes": ["Elastic constants in GPa (atoms relaxed under strains of about 2%, x along a and y in the plane of a and b, averaged over magnetic domains): C₁₁ = 160, C₁₂ = 46.9, C₁₃ = 66.2, C₃₃ = 156, C₄₄ = 36.9, C₆₆ = 40.4.", "A polycrystal, by Hill's mean: bulk modulus 92.6 GPa, shear modulus 42.1 GPa, Young's modulus 110 GPa, Poisson's ratio 0.30."]}, "run_times": {"this_calculation": ["Our DFT code, PBE relaxation in a fixed cell for the elastic constants, 7 runs (10 atoms, 1,584 k-points, spin-polarised): from 5.5 min (3 steps) to 12 min (4 steps) on 16 vCPUs, summing to 57 min."]}}